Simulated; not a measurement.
{"formula": "TiNb14Al", "space_group": "P4/mmm", "property": "Bader charges", "method": {"name": "r²SCAN, with Bader's analysis of the density", "program": "our DFT code", "known_error": "In our tests on over 100 crystals, our DFT code's and VASP's mean charges of an element differed by 0.01 e in the median, and by about 0.3 e at most, in perchlorates, where our DFT code's match a calculation with all the electrons."}, "notes": ["Sites are numbered by element in the order of the structure's list, and are given only where an element's atoms differ by 0.05 e or more.", "A Bader charge is not an oxidation state: in a salt it's usually smaller, and in an alloy it also counts how the atoms share the space.", "Our own script averages the atoms' charges, and gives any maximum of the density on a bond between two like atoms of a non-metal or metalloid to those atoms.", "Electrons between the atoms, as in an electride, count as an atom's unless the density has a maximum there."], "values": {"mean_charges_e": {"Ti": 0.94, "Nb": -0.04, "Al": -0.32}, "charges_of_unlike_sites_e": {"Nb1": -0.19, "Nb2": -0.02, "Nb3": 0.06, "Nb4": -0.09, "Nb5": -0.04}, "mean_basin_volumes_Å3": {"Ti": 11.9, "Nb": 18.3, "Al": 17.0}}, "structure": {"cell": {"a": 6.6, "c": 6.558}, "sites": [["Ti", "1a", 0, 0, 0], ["Nb", "1b", 0, 0, 0.5], ["Nb", "1d", 0.5, 0.5, 0.5], ["Nb", "2e", 0, 0.5, 0.5], ["Nb", "2f", 0, 0.5, 0], ["Nb", "8r", 0.2483, 0.2483, 0.2543], ["Al", "1c", 0.5, 0.5, 0]], "relaxed_in": "r²SCAN", "starting_structure": "a calculated one from the Alexandria database"}, "ground_state": {"method": "r²SCAN", "program": "our DFT code", "energy_above_hull_meV_per_atom": 39, "magnetic_order": "none"}, "run_times": {"this_property": ["Our DFT code, r²SCAN single point with Bader charges (16 atoms, 686 k-points): 31 s on 16 vCPUs (AMD EPYC)."]}}